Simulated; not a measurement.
{"formula": "AgBi4F13", "space_group": "I-4", "property": "point defect", "of": {"defect": "Pb on Bi's site"}, "method": {"name": "r²SCAN supercell at one k-point, searched from several starting structures in PBEsol, corrected for its size, and set against HSE06's band edges", "program": "VASP 6.6.1, with our DFT code for the band edges and the permittivity, and pydefect 0.10.1 for the correction", "known_error": "Twenty-four acceptors' levels were 0.26 eV from measured ones on average, and mostly too deep; formation energies were 0.5 eV off for Schottky and Frenkel pairs, nearly all in halides, and a like calculation of neutral oxygen vacancies was 0.8 eV off."}, "notes": ["Charges from +1 to −1 were calculated, in a supercell of 72 atoms whose images lie 10.9 Å apart. There, at one mean-value k-point, away from Γ, VASP relaxed nine defect structures with PBEsol, and then, with r²SCAN, the best at each charge that the defect held. A relaxation stops, often at its first step in the second functional, once it is predicted to gain under 4 meV more in the first or 8 meV in the second, and that gain is counted. One that runs out of steps may have up to 50 meV left. The size correction (after Kumagai and Oba) uses a static permittivity of 20 to 36 by axis.", "The band edges are HSE06's, by our DFT code, 5.7 eV apart. Aligned by the mean electrostatic potential, HSE06's valence-band top lies 1.07 eV below r²SCAN's, and its conduction-band bottom 0.41 eV above r²SCAN's, whose gap is 4.19 eV with the supercell's settings. These values leave out spin–orbit coupling, which narrows the ground state's gap by 0.84 eV. Unless it is said below, a deep level stays put while those edges move, so its depth changes by that edge's shift.", "Only the nearest neighbours are listed, so longer bonds may be left out.", "The remaining notes are on the crystal's structure and ground state.", "r²SCAN puts Cu's and Ag's filled d levels too high, so such a compound's gap is typically 1 to 2 eV too narrow, and can close.", "With spin–orbit coupling a gap in r²SCAN is usually too narrow, so it needn't be nearer the real one than the gap without."], "caution": "Some of these results are doubtful; see the notes after them.", "values": {"stable_charges": null, "transition_levels": null, "formation_energy_with_fermi_level_at_valence_band_top_eV": null, "formation_energy_with_fermi_level_in_mid_gap_eV": null}, "structure": {"cell": {"a": 9.093, "c": 6.043}, "sites": [["Ag", "2a", 0, 0, 0], ["Bi", "8g", 0.0618, 0.2976, 0.5095], ["F", "2c", 0, 0.5, 0.25], ["F", "8g", 0.0665, 0.3588, 0.8935], ["F", "8g", 0.0834, 0.8588, 0.6871], ["F", "8g", 0.1204, 0.7704, 0.2765]], "relaxed_in": "r²SCAN", "starting_structure": "a guess, made by putting other elements into another crystal's structure, and relaxing or resizing it with learned potentials"}, "ground_state": {"method": "r²SCAN", "program": "our DFT code", "energy_above_hull_meV_per_atom": 0, "magnetic_order": "none"}, "notes_on_the_results": {"notes": ["The defect's levels aren't settled, since at a charge of +1 a run didn't finish or didn't settle.", "The study goes on without counting those runs of the defect, so none of the numbers below is settled. As the Fermi level rises through the gap, the defect's charge goes from +1 to 0, then −1. (+1/0) isn't settled: it comes out 0.05 eV above the valence-band top and 5.61 eV below the conduction-band bottom, but would move towards the trapped hole's level by as much as that one is too deep. The crossing (+1/−1) doesn't depend on that, and lies 0.83 eV above the valence-band top. (0/−1) lies 1.61 eV above the valence-band top and 4.05 eV below the conduction-band bottom: its hole traps itself on a single Ag (one with 4 F neighbours). That comes from the closed shell's own orbital, counted from the band edge, which avoids the self-interaction that spreads such a carrier. This level moves with that edge, so HSE06's shift is no part of its depth. A missing state could only deepen the acceptor level.", "At a charge of −1, it has 9 F at 2.43 to 2.71 Å, where Bi had 9 F at 2.22 to 2.67 Å. At a charge of +1, it has 9 F at 2.19 to 2.42 Å, where Bi had 9 F at 2.22 to 2.67 Å. At a charge of 0 the defect has the trapped hole. 81% of its orbital is on one Ag. The Ag's 4 bonds to F, of 2.37 to 2.44 Å, change by between −0.25 and +0.12 Å. The Ag moves 0.36 Å relative to those neighbours.", "Formation energy, not settled: −1.41 eV with the Fermi level in mid-gap (−0.25 eV at the valence-band top and −4.25 eV at the conduction-band bottom), under the conditions of growth that favour the defect most, with chemical potentials, counted from the elements at 0 K, of −4.88 eV for Pb and −6.05 eV for Bi, in equilibrium with solid BiF₃ from the Materials Project, solid AgF₂ from the Materials Project and solid Pb₄Bi₃F₁₇ (structure by analogy). Where the energy is below zero, the defect would form until it had moved the Fermi level.", "At a charge of 0 the defect can capture an electron from the conduction-band bottom, which frees 4.05 eV. Its luminescence isn't settled, since its levels aren't, so these numbers are only for information. The atoms then move, by 5.8 amu^½ Å in mass-weighted distance, and give 1.52 eV to phonons, so the emission peaks at 2.53 eV. Of that relaxation, 0.47 eV is the correction for the cell's size, mostly for the ions' polarisation beyond it. The motion and its forces are only those within the cell. By the forces that set off that motion, the phonons' mean energy is 39 meV, and so the Huang–Rhys factor is 39. That makes the band 0.57 eV wide at half its height in the cold, and 0.72 eV at 300 K. The two states' parabolas cross 1.0 eV up, which is the classical barrier to capture without light. Any error in HSE06's gap passes into these energies.", "At a charge of +1 at least one starting structure didn't settle, or rearranged the whole cell, and is left out. Spin–orbit coupling is left out, and could move a level in the 6p shell of Pb by half an eV or more, though hardly one in its 6s shell."]}, "run_times": {"this_property": ["Our DFT code, r²SCAN single point (18 atoms, 45 k-points): 11 s on 4 vCPUs (AMD EPYC).", "Our DFT code, HSE06 single point with band energies (18 atoms, 3×3×3 k-mesh, bands at 3 k-points): 54 s on 16 vCPUs (AMD EPYC).", "Our DFT code, r²SCAN single point with band energies (18 atoms, 5×5×5 k-mesh, bands at 4 k-points): 29 s on 4 vCPUs (Intel Xeon).", "Our DFT code, r²SCAN DFPT Γ-point phonons, permittivity and Born charges with their ground state (18 atoms, 45 k-points, further k-points of its own for the field's response): 49 s on 16 vCPUs (AMD EPYC).", "pydefect, finite-size charge corrections, 16 runs: 2 to 3 s each on 4 vCPUs (AMD EPYC), summing to 41 s.", "Its runs, timed or not, include those on the perfect crystal, and any on an element, but not those behind its hull of competing phases."]}}